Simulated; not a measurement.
{"formula": "CeCu2Si2", "space_group": "I4/mmm", "property": "relaxed structure and ground state", "method": {"name": "revPBE+D3", "program": "dft", "in_general": "The crystal is relaxed with density functional theory in a plane-wave PAW code, using revPBE+D3, with spin. That is revPBE, a GGA functional, with the D3(BJ) correction for dispersion forces. DFT starts from a learned potential's guess (PET-MAD or PET-OMat) where that lies near the starting structure, and from the starting structure too where the guess goes far. A few collinear magnetic orders are tried wherever a moment survives, and the relaxation keeps the starting symmetry unless such an order lowers it. All this is at 0 K, for perfectly ordered crystals, without zero-point energy, spin–orbit coupling or a Hubbard U."}, "notes": ["Ce's 4f electrons are in the valence. Functionals often place such levels poorly, and we haven't tested revPBE+D3 on them."], "values": {"volume_Å3_per_atom": 15.41, "density_g_per_cm3": 6.97, "formation_energy_eV_per_atom": -0.593, "band_gap_eV": 0.0, "magnetic_order": "none"}, "structure": {"cell": {"a": 3.991, "c": 9.679}, "sites": [["Ce", "2a", 0, 0, 0], ["Cu", "4d", 0, 0.5, 0.25], ["Si", "4e", 0, 0, 0.3803]], "relaxed_in": "revPBE+D3", "starting_structure": "a measured one from the Crystallography Open Database", "before_relaxation": {"space_group": "I4/mmm", "cell": {"a": 4.092, "c": 9.91}, "sites": [["Ce", "2a", 0, 0, 0], ["Cu", "4d", 0, 0.5, 0.25], ["Si", "4e", 0, 0, 0.3794]]}}, "measured": ["Measured at 198 K: a = 4.092 Å and c = 9.910 Å (Cao et al., Crystal Growth & Design, 2011; COD 4500157). The relaxed volume is 7.1% smaller. In the measured cell, the relaxed fractional coordinates put every atom within 0.01 Å of its measured place."], "notes_on_the_results": {"notes": ["Relaxed CeCu₂Si₂: space group I4/mmm, 5 atoms in the primitive cell, 15.41 Å³ per atom, 6.97 g/cm³", "Neighbours: Ce has 8 Si at 3.05 Å and 8 Cu at 3.14 Å. Cu has 4 Si at 2.36 Å, 4 Cu at 2.82 Å and 4 Ce at 3.14 Å. Si has 1 Si at 2.32 Å, 4 Cu at 2.36 Å and 4 Ce at 3.05 Å. The shortest Ce–Ce distance is 3.99 Å.", "Formation energy: −0.593 eV per atom, from fcc Ce (space group Fm-3m), fcc Cu (space group Fm-3m) and Si (space group Fd-3m).", "Magnetism: no moments. No lower state came from starting with parallel or opposed spins. The first, coarse run had moments, which died in the relaxation.", "Band gap (revPBE+D3): none, so it is a metal. The density of states at the Fermi level, averaged over about 0.1 eV, is 0.69 per eV per atom."]}, "run_times": {"this_calculation": ["revPBE+D3 single point, 10 runs: from 2 s (5 atoms, 400 k-points, light settings) to 3.2 min (10 atoms, 256 k-points, spin-polarised, light settings) on 4 vCPUs, summing to 6.5 min.", "revPBE+D3 relaxation, 2 runs (5 atoms, 512 k-points, spin-polarised, 5 steps): 44 to 52 s each on 4 vCPUs (AMD EPYC).", "revPBE+D3 single point with band energies (5 atoms, 576 k-points, bands at 284 k-points): 7 s on 4 vCPUs (AMD EPYC).", "s-dftd3, D3 dispersion energies at several volumes (5 atoms): 1 s on 4 vCPUs (Intel Xeon).", "Together these used 33 vCPU-minutes."]}}